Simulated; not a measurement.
{"formula": "VO(TeO3)", "space_group": "P2_1/c", "property": "phonon spectrum", "method": {"name": "harmonic phonons by finite displacements in r²SCAN+U", "program": "The DFT code for the forces and phonopy 4.13 for the interpolation, with our own scripts for the force constants and sums", "known_error": "In our tests of r²SCAN on magnetic insulators, mostly with a U, the highest optical frequency at Γ, without any longitudinal shift, was typically 1% from the measured one and at worst 35% (17 crystals), and the entropy, which lacks the spins' part, up to 22% too low (4)."}, "notes": ["The force constants are from frozen waves at 8 distinct wavevectors, on a superlattice that is at least 9 Å across.", "The LO–TO splitting is from Born charges and ε∞ found by perturbation theory with PBEsol+U, on the crystal as relaxed in PBEsol+U, with a U of 2.4 eV on V, so the longitudinal modes and the highest frequency are less sure than the rest.", "The optical frequencies at Γ are without the shift of the longitudinal modes.", "On a superlattice under 10 Å across the displacements may be off by 5% or more, since it has few of the long waves on which they rest.", "The sums over the modes are given whether or not the crystal survives to each temperature, and leave out anharmonicity, thermal expansion and the spins' part.", "An instability between the calculated wavevectors could be missed, as could a weak one to a uniform strain.", "The Debye temperature is that of a Debye spectrum with the same mean frequency, and can lie far from the usual one, which rests on the sound waves.", "The dispersion's lines are in the reciprocal axes of the conventional cell, and run from Γ up to the wave that doubles the primitive cell. A point with * is interpolated, which is least sure for the lowest branches, and can make a real mode imaginary. At ζ = 0 the longitudinal modes have their shift for that direction. On a superlattice under 10 Å across, a low mode with * can be off by half or more, as one was in our test of HfVGe.", "Wavevectors q are in the reciprocal axes of the conventional cell.", "The values leave out spin–orbit coupling.", "The remaining notes are on the crystal's structure and ground state.", "r²SCAN+U can choose the wrong magnetic order, or give one to a crystal that really has none.", "A U can give moments to a compound with one d electron that really has none, as it does the metal SrVO₃, and VO₂, whose ions really pair."], "values": {"has_imaginary_modes": false, "highest_frequency_cm-1": 860, "optical_frequencies_at_gamma_cm-1": [71, 82, 91, 95, 121, 129, 134, 140, 150, 151, 164, 172, 178, 181, 188, 194, 198, 217, 229, 230, 231, 246, 263, 264, 264, 266, 285, 288, 296, 301, 314, 322, 324, 339, 346, 355, 362, 365, 370, 392, 409, 414, 432, 448, 449, 454, 484, 484, 488, 513, 522, 525, 536, 563, 597, 621, 622, 632, 639, 641, 729, 731, 733, 737, 749, 804, 806, 817, 820], "highest_longitudinal_frequency_at_gamma_cm-1": 860, "frequencies_at_zone_boundary_cm-1": {"q = (0, 0, 1/2)": [43, 43, 46, 46, 84, 84, 109, 109, 130, 130, 138, 138, 154, 154, 176, 176, 192, 192, 196, 196, 223, 223, 238, 238, 250, 250, 264, 264, 275, 275, 299, 299, 310, 310, 319, 319, 344, 344, 358, 358, 369, 369, 410, 410, 420, 420, 460, 460, 485, 485, 488, 488, 521, 521, 534, 534, 589, 589, 628, 628, 640, 640, 728, 728, 736, 736, 747, 747, 805, 805, 822, 822], "q = (0, 1/2, 0)": [69, 69, 86, 86, 100, 100, 116, 116, 120, 120, 140, 140, 173, 173, 176, 176, 196, 196, 206, 206, 217, 217, 237, 237, 240, 240, 258, 258, 286, 286, 295, 295, 306, 306, 312, 312, 335, 335, 363, 363, 390, 390, 409, 409, 419, 419, 445, 445, 475, 475, 491, 491, 520, 520, 553, 553, 579, 579, 619, 619, 628, 628, 649, 649, 737, 737, 756, 756, 819, 819, 849, 849], "q = (0, 1/2, 1/2)": [69, 69, 87, 87, 106, 106, 111, 111, 124, 124, 129, 129, 174, 174, 179, 179, 198, 198, 210, 210, 213, 213, 231, 231, 238, 238, 267, 267, 284, 284, 291, 291, 305, 305, 311, 311, 349, 349, 350, 350, 389, 389, 409, 409, 422, 422, 458, 458, 461, 461, 491, 491, 536, 536, 536, 536, 580, 580, 616, 616, 633, 633, 648, 648, 737, 737, 756, 756, 820, 820, 849, 849], "q = (1/2, 1/2, 1/2)": [73, 73, 90, 90, 111, 111, 122, 122, 131, 131, 138, 138, 164, 164, 176, 176, 212, 212, 220, 220, 230, 230, 237, 237, 248, 248, 249, 249, 270, 270, 283, 283, 284, 284, 333, 333, 352, 352, 352, 352, 381, 381, 410, 410, 426, 426, 459, 459, 459, 459, 485, 485, 515, 515, 520, 520, 596, 596, 614, 614, 652, 652, 662, 662, 728, 728, 733, 733, 794, 794, 848, 848], "q = (1/2, 0, 0)": [73, 84, 91, 98, 103, 109, 110, 116, 123, 125, 144, 146, 148, 163, 169, 172, 174, 185, 209, 210, 214, 214, 238, 245, 251, 255, 260, 262, 269, 277, 287, 288, 309, 311, 321, 329, 339, 345, 359, 360, 378, 384, 402, 410, 419, 424, 441, 454, 461, 477, 479, 483, 513, 527, 533, 534, 589, 590, 617, 634, 640, 642, 715, 719, 727, 732, 733, 738, 799, 802, 832, 844], "q = (1/2, 1/2, 0)": [75, 75, 92, 92, 98, 98, 121, 121, 131, 131, 144, 144, 166, 166, 183, 183, 201, 201, 221, 221, 237, 237, 238, 238, 246, 246, 251, 251, 270, 270, 272, 272, 294, 294, 332, 332, 342, 342, 363, 363, 381, 381, 405, 405, 427, 427, 450, 450, 465, 465, 484, 484, 516, 516, 521, 521, 596, 596, 615, 615, 649, 649, 665, 665, 728, 728, 734, 734, 794, 794, 848, 848], "q = (1/2, 0, 1/2)": [89, 89, 97, 97, 102, 102, 112, 112, 123, 123, 146, 146, 151, 151, 156, 156, 200, 200, 205, 205, 220, 220, 231, 231, 254, 254, 258, 258, 275, 275, 290, 290, 313, 313, 328, 328, 334, 334, 358, 358, 384, 384, 405, 405, 423, 423, 449, 449, 469, 469, 480, 480, 520, 520, 534, 534, 588, 588, 624, 624, 643, 643, 716, 716, 730, 730, 736, 736, 800, 800, 838, 838]}, "dispersion_cm-1": {"(ζ, 0, 0)": {"ζ = 0": [0, 0, 0, 71, 82, 91, 95, 121, 129, 134, 140, 150, 151, 167, 172, 178, 181, 189, 194, 198, 217, 230, 230, 231, 246, 263, 264, 265, 266, 286, 288, 296, 301, 314, 322, 324, 339, 346, 355, 363, 365, 386, 409, 413, 414, 432, 449, 450, 455, 484, 484, 487, 513, 522, 536, 538, 597, 605, 621, 632, 639, 641, 702, 729, 731, 733, 737, 749, 804, 806, 820, 831], "ζ = 1/4*": [38, 53, 75, 78, 89, 100, 104, 118, 128, 131, 142, 145, 150, 156, 165, 178, 190, 190, 207, 211, 212, 221, 226, 234, 244, 259, 262, 264, 273, 284, 285, 293, 302, 319, 323, 327, 332, 343, 358, 364, 376, 386, 399, 406, 424, 430, 444, 453, 455, 481, 481, 493, 513, 518, 534, 539, 587, 596, 629, 631, 632, 644, 710, 726, 730, 732, 733, 741, 800, 803, 832, 837], "ζ = 1/2": [73, 84, 91, 98, 103, 109, 110, 116, 123, 125, 144, 146, 148, 163, 169, 172, 174, 185, 209, 210, 214, 214, 238, 245, 251, 255, 260, 262, 269, 277, 287, 288, 309, 311, 321, 329, 339, 345, 359, 360, 378, 384, 402, 410, 419, 424, 441, 454, 461, 477, 479, 483, 513, 527, 533, 534, 589, 590, 617, 634, 640, 642, 715, 719, 727, 732, 733, 738, 799, 802, 832, 844]}, "(0, ζ, 0)": {"ζ = 0": [0, 0, 0, 71, 82, 91, 95, 121, 130, 134, 140, 150, 153, 164, 172, 180, 181, 188, 197, 198, 217, 229, 230, 231, 247, 263, 264, 266, 273, 285, 288, 296, 313, 314, 322, 324, 339, 354, 355, 362, 370, 386, 392, 409, 414, 433, 448, 449, 455, 484, 484, 492, 513, 522, 525, 563, 589, 617, 621, 622, 632, 640, 641, 729, 733, 737, 749, 767, 804, 806, 817, 860], "ζ = 1/4*": [43, 49, 63, 79, 81, 99, 104, 121, 123, 135, 143, 143, 159, 174, 178, 185, 186, 186, 197, 200, 205, 216, 225, 245, 246, 265, 265, 269, 269, 280, 293, 300, 308, 311, 318, 326, 332, 337, 354, 369, 382, 388, 399, 407, 413, 431, 438, 452, 468, 483, 487, 489, 517, 520, 532, 570, 584, 591, 610, 628, 631, 636, 641, 682, 735, 738, 757, 762, 812, 812, 838, 857], "ζ = 1/2": [69, 69, 86, 86, 100, 100, 116, 116, 120, 120, 140, 140, 173, 173, 176, 176, 196, 196, 206, 206, 217, 217, 237, 237, 240, 240, 258, 258, 286, 286, 295, 295, 306, 306, 312, 312, 335, 335, 363, 363, 390, 390, 409, 409, 419, 419, 445, 445, 475, 475, 491, 491, 520, 520, 553, 553, 579, 579, 619, 619, 628, 628, 649, 649, 737, 737, 756, 756, 819, 819, 849, 849]}, "(0, 0, ζ)": {"ζ = 0": [0, 0, 0, 75, 82, 91, 95, 121, 129, 134, 140, 150, 151, 164, 172, 178, 181, 194, 194, 198, 217, 229, 230, 231, 246, 263, 264, 266, 272, 288, 288, 298, 301, 314, 322, 324, 339, 346, 355, 364, 365, 370, 409, 414, 415, 432, 449, 455, 484, 484, 487, 502, 513, 522, 532, 536, 586, 597, 621, 632, 639, 641, 716, 731, 732, 733, 737, 749, 804, 806, 820, 821], "ζ = 1/4*": [22, 23, 44, 64, 68, 99, 101, 117, 130, 134, 139, 139, 152, 160, 173, 179, 186, 192, 194, 199, 219, 226, 233, 235, 250, 256, 259, 271, 272, 281, 297, 299, 300, 315, 320, 321, 340, 346, 355, 362, 367, 370, 409, 412, 416, 427, 453, 459, 484, 484, 487, 497, 517, 522, 533, 535, 587, 594, 624, 631, 639, 641, 722, 729, 733, 735, 740, 750, 804, 806, 821, 821], "ζ = 1/2": [43, 43, 46, 46, 84, 84, 109, 109, 130, 130, 138, 138, 154, 154, 176, 176, 192, 192, 196, 196, 223, 223, 238, 238, 250, 250, 264, 264, 275, 275, 299, 299, 310, 310, 319, 319, 344, 344, 358, 358, 369, 369, 410, 410, 420, 420, 460, 460, 485, 485, 488, 488, 521, 521, 534, 534, 589, 589, 628, 628, 640, 640, 728, 728, 736, 736, 747, 747, 805, 805, 822, 822]}}, "density_of_states": {"bin_width_cm-1": 50, "percent_of_modes": [1, 6, 10, 8, 10, 10, 8, 6, 6, 7, 5, 3, 6, 2, 5, 2, 4, 0]}, "mean_frequency_cm-1": 377, "mean_frequency_by_element_cm-1": {"V": 326, "Te": 183, "O": 438}, "debye_temperature_of_the_mean_frequency_K": 722, "widest_gap_cm-1": 27, "branch_groups": [{"branches": 52, "range_cm-1": [0, 502], "kinetic_energy_percent": {"O": 58, "Te": 22, "V": 20}}, {"branches": 16, "range_cm-1": [510, 767], "kinetic_energy_percent": {"O": 90}}, {"branches": 4, "range_cm-1": [794, 860], "kinetic_energy_percent": {"O": 81, "V": 18}}], "zero_point_energy_meV_per_atom": 70.0, "vibrational_free_energy_meV_per_atom": {"50 K": 70, "100 K": 68, "200 K": 60, "298 K": 44, "600 K": -40, "1000 K": -206}, "vibrational_entropy_J_per_K_mol_atoms": {"50 K": 1.2, "100 K": 4.6, "200 K": 12.2, "298 K": 18.8, "600 K": 33.6, "1000 K": 45.6}, "isochoric_heat_capacity_J_per_K_mol_atoms": {"50 K": 2.7, "100 K": 7.5, "200 K": 14.6, "298 K": 18.6, "600 K": 22.9, "1000 K": 24.2}, "isochoric_specific_heat_at_298_K_J_per_g_K": 0.46, "mean_on_site_force_constant_N_per_m": {"V": 421, "Te": 413, "O": 221}, "rms_displacement_along_one_axis_at_298_K_Å": {"V": 0.072, "Te": 0.073, "O": 0.091}, "rms_displacement_along_one_axis_at_0_K_Å": {"V": 0.039, "Te": 0.033, "O": 0.058}, "rms_displacement_by_axis_at_298_K_Å": {"V": {"a": 0.077, "b": 0.072, "c": 0.07}, "Te": {"a": 0.072, "b": 0.078, "c": 0.068}, "O": {"a": 0.093, "b": 0.094, "c": 0.088}}}, "structure": {"cell": {"a": 5.114, "b": 4.944, "c": 12.675, "beta": 106}, "sites": [["V", "4e", 0.1182, 0.2237, 0.067], ["Te", "4e", 0.3223, 0.195, 0.3341], ["O", "4e", 0.0723, 0.0769, 0.2019], ["O", "4e", 0.126, 0.0491, 0.4304], ["O", "4e", 0.2391, 0.548, 0.5142], ["O", "4e", 0.4456, 0.1121, 0.6597]], "relaxed_in": "r²SCAN+U (U = 1 eV on V)", "starting_structure": "a calculated one from the Materials Project"}, "ground_state": {"method": "r²SCAN+U", "program": "dft", "energy_above_hull_meV_per_atom": 0, "magnetic_order": "ferromagnetic"}, "notes_on_the_results": {"notes": ["The zone's boundary is listed only where a wave doubles the cell. The softest mode there has 54% of its kinetic energy on Te, 26% on O and 21% on V, and moves the atoms mostly along b.", "The forces are those of its calculated ferromagnetic order at 0 K.", "The remaining notes are on the crystal's structure and ground state.", "Another structure of this formula, a measured one (COD 1530411) in space group P2_1/c too but with its atoms arranged differently, lies 10 meV per atom above the crystal.", "The gap depends on the magnetic order: on the k-points of the final runs in r²SCAN+U, an order with opposed spins at +1.2 meV per V has a gap about 0.4 eV wider than the given order's."]}, "run_times": {"this_property": ["r²SCAN+U single point, 163 runs (spin-polarised): from 32 s (24 atoms, 96 k-points) to 3.7 min (48 atoms, 48 k-points) on 16 vCPUs (AMD EPYC), summing to 5.1 h.", "PBEsol+U single point, 4 runs (24 atoms, spin-polarised): from 15 s (18 k-points, light settings) to 26 s (32 k-points) on 4 vCPUs (AMD EPYC), summing to 75 s.", "PBEsol+U single point (24 atoms, 120 k-points, spin-polarised): 22 s on 16 vCPUs (AMD EPYC).", "PBEsol+U search for the lowest filling of the orbitals, 2 runs (24 atoms, 8 k-points, spin-polarised, light settings): 12 to 24 s each on 4 vCPUs (AMD EPYC).", "PBEsol+U relaxation (24 atoms, 32 k-points, spin-polarised, 9 steps): 34 s on 16 vCPUs (AMD EPYC).", "PBEsol+U single point with band energies, 2 runs (24 atoms, 120 k-points, spin-polarised): 16 s (bands at 15 k-points) and 45 s (bands at 84 k-points) on 16 vCPUs (AMD EPYC).", "PBEsol+U DFPT permittivity and Born charges with their ground state (24 atoms, 80 k-points, 320-point k-mesh for the field's response in a reduced basis, spin-polarised): 14 min on 16 vCPUs (AMD EPYC).", "phonopy, phonon spectrum and thermal properties from given force constants (24 atoms): 7 s on 4 vCPUs (AMD EPYC).", "phonopy, phonon density of states from given force constants (24 atoms): 3 s on 4 vCPUs (AMD EPYC).", "phonopy, phonon dispersion from given force constants (24 atoms): 2 s on 4 vCPUs (AMD EPYC).", "Together these used 86 vCPU-hours."]}}